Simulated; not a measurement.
{"property": "binding of a point defect to a dislocation", "host": "SiC", "host_structure": "4H", "dislocation": "basal 90° Shockley partial", "burgers_vector": "1/3⟨1-100⟩, 1.78 Å long", "line": "⟨11-20⟩", "glide_plane": "(0001)", "core": "Si core", "form": "glide set, with the double-period reconstruction", "defect": "interstitial O", "series": ["Interstitials at the basal 90° Shockley partial (Si core; double period) in 4H-SiC, by defect", "Interstitial O at the dislocations of 4H-SiC, by dislocation"], "definition": "The defect's energy in the perfect crystal less that at its best place found at the core, each over the same cell without it, so that a positive value means attraction. The defect is defined by the atoms added and removed, and may take any shape. The main value has the Fermi level at the middle of each method's own gap, and on each side the charge that HSE06 makes stable there, among those found. The cores' own bands keep their filling.", "cell": "A periodic cell of 896 atoms, 12.3 Å long along the line, has two straight dislocations of opposite sign, joined by a ribbon of single Shockley stacking fault. Each lies 19 Å from the nearest other, and the cell was strained to cancel its mean stress, except along the line. The two cores are chemically unlike. One dislocation takes the defect.", "method": "Plane-wave PAW DFT in our DFT code, at 0 K, with no vibrations or spin–orbit coupling. Every run has a cutoff of 330 eV (the middle of its fade, and below the program's default for many elements) and Gaussian smearing of 0.01 eV. r²SCAN relaxed the structures, at its own lattice. The values in HSE06 and a dielectric-dependent r²SCAN hybrid (15.1% exact exchange, which is 1/ε∞ in r²SCAN) are single points on those. Each supercell's energy follows our DFT code's search for lower electronic states, magnetic ones included. The reference is a perfect supercell of 896 atoms with the same length along the line. Forces are under 0.02 eV/Å, at the k-point (¼, ¼, ¼). Charged cells have Kumagai and Oba's correction, with r²SCAN's static permittivity (a mean of 10.0), and the two cells are aligned by the potential at the atoms farthest from the cores. A charge counts only where our own test finds its carriers bound to the defect, and not spread through the cell or along a core. A carrier that only a hybrid's own relaxation would trap is missed.", "search": "At the core the learned potential PET-MAD made 96 relaxations, from unlike hollows and other places and from random leaps. At each charge of the main search another learned potential relaxed 76 starts. In 80 more in all, the interstitial had changed places with a near atom. DFT relaxed 13 structures: the lowest of those, and at other charges its own lowest and some with a bond opened. The perfect crystal was searched likewise, with 17 in DFT.", "known_errors": "This kind of calculation missed its small check against measurements. In Si, r²SCAN binds neutral O 44% and neutral B 90% more strongly than measured, and neutral Au 53% more weakly, though measurements average over sites. A weaker check of sites, mostly against images of nitride alloys, passed with 9 of 10: in eight cases in GaN, AlN and diamond (four from one experiment) r²SCAN puts the solute on the observed side of the core, as its size alone would, and in GaN it picks the dislocation that gathers more Al, but not the one that gathers more Mg. Binding energies in other hosts, and the charge levels, are unchecked. In 15 repeats, a cell with 1.8 times the atoms changed r²SCAN's binding by 0.025 eV (3%) on average, and by up to 0.08 eV (20%) for a charged dopant in GaAs. In 5, a longer line changed it by 0.016 eV (1%) on average. In 29 random cases, two searches from different seeds, one twice as wide and neither with exchanges of atoms, gave main values within 0.05 eV in 25. For a vacancy and an interstitial in SiC they differed by 0.6 and 0.7 eV (19 and 66%). In 6 cases the energy at some charge differed by over 0.1 eV, so the other charges and the levels are less sure. On 67 bindings in 14 semiconductors, r²SCAN in VASP differed by 0.024 eV (2%) on average, and at most by 0.18 eV (43%), for Cu in InP. That leaves out five in which VASP ended in another spin state, and those in which it gave no value. In 58 tests of r²SCAN, PBEsol and RPBE on small cells, these settings gave forces within 0.5% of those at 600 eV with the default cores.", "charge": {"at_the_core": 0, "in_the_perfect_crystal": 0}, "binding_energy_eV": {"r²SCAN": 3.45, "HSE06": 3.31, "dielectric-dependent r²SCAN hybrid": 3.48}, "agreement": "All find attraction. They span 0.17 eV, or 5% of their mean size.", "by_charge": {"+2": {"r²SCAN at the core": "3 Si at 1.62–1.79 Å, 0.0 μB", "r²SCAN in the perfect crystal": "leaves holes in a band"}, "+1": {"r²SCAN at the core": "3 Si at 1.61–2.00 Å, 1.0 μB", "r²SCAN in the perfect crystal": "1 C + 2 Si at 1.39–1.77 Å, 1.0 μB", "binding_eV": {"r²SCAN": 3.8}}, "0": {"r²SCAN at the core": "2 Si at 1.58–1.64 Å, 0.0 μB", "r²SCAN in the perfect crystal": "1 C + 1 Si at 1.41–1.59 Å, 0.0 μB", "binding_eV": {"r²SCAN": 3.45, "HSE06": 3.31}}, "−1": {"r²SCAN at the core": "not calculated", "r²SCAN in the perfect crystal": "3 Si + 1 C at 1.72–2.09 Å, 1.0 μB, and metastable, as freeing carriers to a band gains 0.77 eV"}, "−2": {"r²SCAN at the core": "leaves electrons in a band", "r²SCAN in the perfect crystal": "4 Si at 1.77–1.79 Å, 0.0 μB"}}, "charge_levels": {"about": "Transitions between the charges that count, in eV above the perfect crystal's valence edge, so with no shallow, hydrogen-like ones. HSE06 has only the charges that r²SCAN makes stable in or near its gap, at the core or in the crystal. The core's are given only within the window in which the clean core stays neutral, as judged by the clean array's bands and by opening a bond to trap two carriers.", "r²SCAN": {"crystal's_gap": 2.61, "in_the_perfect_crystal": {"+1/0": 0.11, "0/−2": 2.03}, "window": [0.48, 2.4], "at_the_core": {"+2/0": 0.63}, "binding_eV_with_the_Fermi_level_at_the_window's_ends": [3.74, 2.7]}, "HSE06": {"crystal's_gap": 3.14, "in_the_perfect_crystal": {"+1/0": 0.41, "0/−2": 2.5}, "window": [0.6, 2.91], "at_the_core": {"+2/0": 0.99}, "binding_eV_with_the_Fermi_level_at_the_window's_ends": [4.08, 2.49]}}, "by_place": {"about": "r²SCAN's binding at each unlike place that it relaxed, with the charge 0 there and in the perfect crystal.", "columns": ["x from the core's middle (Å)", "y", "the clean site's volume (% over the crystal's)", "nearest atoms", "binding (eV)"], "rows": [[-1.3, 0.1, 5.8, "2 Si at 1.58–1.64 Å", 3.45], [1.3, 0.3, 3.5, "2 Si at 1.57–1.62 Å", 3.44], [-1.3, 0.1, 2.9, "2 Si at 1.59–1.60 Å", 3.41]]}, "structures_in_r²SCAN": {"about": "Of the main states. Atoms are given in Å from the guest, with z along the line, and at the core y normal to (0001). The crystal's nearest neighbours are 1.89 Å apart. An interstitial's clean site is the six nearest atoms of the clean cell. A Löwdin charge depends on its basis, and suits only a comparison of the two places.", "clean_core": {"period_ang": 6.16, "in_6.16_ang_of_line": {"rings_of_3_4_5_or_7_atoms": {"5": 4, "7": 8}, "atoms_without_their_four_usual_neighbours": {"Si bonded to 3 C and 1 Si": 4}}, "shortest_and_longest_bonds_ang": {"Si–C": [1.83, 2.04], "Si–Si": [2.33, 2.33]}, "least_and_greatest_bond_angle_deg": [94, 134]}, "at_the_core": {"ang_from_the_core's_middle": 1.3, "side": "level with its middle", "clean_site's_Voronoi_volume_percent_over_the_crystal's": 5.8, "electron's_potential_energy_at_the_clean_site_over_the_far_atoms'_eV": 0.01, "nearest_atoms": "2 Si at 1.58–1.64 Å", "host_atoms_that_moved_over_0.3_bonds": 0, "Lowdin_charge_e": -0.82, "moment_added_to_the_cell_muB": 0.0, "atoms": ["O 0.00 0.00 0.00", "Si -1.48 0.52 0.18", "Si 1.19 0.47 -1.02", "C 2.18 -0.26 0.37", "C -2.06 -0.25 -1.39", "Si 1.49 -2.08 0.27", "C -1.99 -0.25 1.75", "C -1.34 2.36 0.23", "Si 1.71 0.53 2.07", "C 0.69 -0.24 -2.70", "C 1.31 2.31 -1.26", "Si -1.58 -2.11 -1.31", "Si 0.44 2.93 0.27", "C 0.36 -2.69 -1.25", "Si -1.11 0.39 -2.86", "Si -1.56 -2.12 1.72", "C 0.36 -2.67 1.73", "C 1.33 2.34 1.81"]}, "in_the_perfect_crystal": {"nearest_atoms": "1 C + 1 Si at 1.41–1.59 Å", "host_atoms_that_moved_over_0.3_bonds": 0, "Lowdin_charge_e": -0.57, "moment_added_to_the_cell_muB": 0.0, "relaxation_volume_from_the_cell's_pressure_ang3": 10.0, "atoms": ["O 0.00 0.00 0.00", "C 0.30 1.28 0.51", "Si 0.24 -1.52 0.42", "Si -0.63 1.56 -1.09", "C -0.66 -1.92 -1.15", "Si 2.11 1.55 0.48", "Si -0.64 1.55 2.07", "C 0.25 0.81 -2.59", "C -2.37 0.81 -1.08", "C -0.62 -1.81 2.02", "C 2.06 -1.81 0.47", "Si -2.37 -1.11 -1.09", "Si 0.25 -1.11 -2.60", "C -2.37 0.81 2.00", "C 2.92 0.81 -1.05", "Si -2.38 -1.10 1.99", "Si 2.92 -1.10 -1.06"]}}, "run_times": ["r²SCAN relaxation of the host alone in the dipole's cell, with a search for lower electronic states, in our DFT code (896 atoms): 516 s on 32 vCPUs (AMD EPYC).", "a search of a defect's sites and shapes, with the learned potential PET-MAD, 2 runs (896 atoms): 447 to 531 s each on 16 vCPUs (AMD EPYC).", "r²SCAN relaxation of the defect in the dipole's cell, with a search for lower electronic states, in our DFT code, 13 runs (897 atoms): 33 to 96 s each on one H100.", "relaxations with a learned potential, and not DFT, 14 runs (897 atoms): 12 to 48 s each on one shared H100.", "r²SCAN relaxation of the host after the guest has left, in the dipole's cell, with a search for lower electronic states, in our DFT code (896 atoms): 35 s on one H100.", "HSE06 single point of the defect in the dipole's cell, with a search for lower electronic states, in our DFT code, 2 runs (897 atoms): 67 to 68 s each on one H100.", "HSE06 single point of the host alone in the dipole's cell, with a search for lower electronic states, in our DFT code (896 atoms): 58 s on one H200.", "r²SCAN relaxation of carriers that the clean core traps, in the dipole's cell, with a search for lower electronic states, in our DFT code, 2 runs (896 atoms): 600 to 648 s each on 32 vCPUs (AMD EPYC).", "HSE06 single point of carriers that the clean core traps, in the dipole's cell, with a search for lower electronic states, in our DFT code (896 atoms): 62 s on one H200.", "dielectric-dependent r²SCAN hybrid single point of the defect in the dipole's cell, with a search for lower electronic states, in our DFT code (897 atoms): 91 s on one H100.", "dielectric-dependent r²SCAN hybrid single point of the host alone in the dipole's cell, with a search for lower electronic states, in our DFT code (896 atoms): 86 s on one H100.", "r²SCAN relaxation of the host alone in the perfect supercell, with a search for lower electronic states, in our DFT code (896 atoms): 455 s on 32 vCPUs (AMD EPYC).", "r²SCAN relaxation of the defect in the perfect supercell, with a search for lower electronic states, in our DFT code, 17 runs (897 atoms): 34 to 181 s each on one H100.", "HSE06 single point of the defect in the perfect supercell, with a search for lower electronic states, in our DFT code, 3 runs (897 atoms): 69 to 73 s each on one H100.", "HSE06 single point of the host alone in the perfect supercell, with a search for lower electronic states, in our DFT code (896 atoms): 61 s on one H200.", "dielectric-dependent r²SCAN hybrid single point of the defect in the perfect supercell, with a search for lower electronic states, in our DFT code (897 atoms): 88 s on one H100.", "dielectric-dependent r²SCAN hybrid single point of the host alone in the perfect supercell, with a search for lower electronic states, in our DFT code (896 atoms): 88 s on one H100."]}